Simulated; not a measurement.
{"material": "Pm-3m NiAl(110) on Imma BaAg₂(011)", "family": "joints between two conductors", "design": {"substrate": "BaAg2", "film": "NiAl", "fit": 1}, "method": "One abrupt interface between two stoichiometric slabs in vacuum, at 0 K, with the film strained to the substrate. Indices are on the axes of each space group's standard setting. Each crystal was relaxed beforehand in r²SCAN+rVV10 in VASP. The learned potential PET-MAD ranked its faces and endings, and with D3 chose the arrangement, and but for magnetic metals and some other magnets set the film's thinning and inner displacements and each slab's far face, which DFT holds as they are. r²SCAN+rVV10 in our DFT code (PAW, 480 eV, dipole correction) relaxed up to 6 Å on each side of the interface, and the same atoms of each slab alone, for up to three pairs of endings. The values are those of the pair with the highest work of separation less the cost of its two cuts, which is the potential's less what the bare slabs gain in DFT.", "check_against_measurements": {"summary": "The works were compared with published values for 30 pairs. The 6 pairs of solid elements, whose values rest on estimated surface energies, were 0.27 J/m² off (root mean square), but the 24 of a metal on a carbide, nitride or boride, mostly measured as liquid drops and then raised by 28% (the median by which the solid metals' calculated surface energies exceed their liquids' measured surface tensions), were 1.3 J/m² too high on average, and their differences hardly beat predicting none (1.15 against 1.26 J/m²). The work functions of 41 faces, nearly all of elements, were 0.31 eV off, and 0.11 eV too low on average. Works between other compounds, and the distance, are unchecked. About a fifth of the library was added after this comparison: most of its magnets, ordered alloys and semimetals, every crystal of over 24 atoms, and those with Pr, Nd or a noble gas.", "properties": {"work of separation": {"bar": "missed, with an error in a change of 1.18 J/m², against a bar of 0.45 and 1.44 for predicting no change", "least_change_taken_as_resolved": "1.45 J/m²"}, "contact potential": {"bar": "missed, with an error in a change of 0.41 eV, against a bar of 0.30 and 0.82 for predicting no change", "least_change_taken_as_resolved": "0.45 eV"}}}, "warnings": ["Nothing tests whether the two crystals would react, or whether this interface could be grown. Other faces, endings or oxygen contents can give very different values."], "caution": "Some of these results are doubtful; see the notes after them.", "substrate": {"formula": "BaAg2", "space_group": "Imma", "lattice_lengths_A": [4.95, 7.989, 8.359], "face": "(011)", "cells_in_the_ending": 1, "outer_planes_before_relaxing": "BaAg, Ag at 1.1 Å, Ag at 2.3 Å", "bare_work_function_eV": 2.32}, "film": {"formula": "NiAl", "space_group": "Pm-3m", "lattice_lengths_A": [2.857, 2.857, 2.857], "face": "(110)", "cells_in_the_ending": 1, "outer_planes_before_relaxing": "NiAl, NiAl at 2.0 Å", "note": "The lattice lengths are the unstrained crystal's, and the bare levels the strained film's.", "bare_work_function_eV": 4.88}, "fit": "10 cells of NiAl(110) on 4 of BaAg₂(011), with [1-13] along [3-11], in 114.5 Å² and 168 atoms; the film is strained by +2.2% and −3.0% in the plane and +1.1% along its normal", "values": {"work_of_separation_J_per_m2": 1.62, "shortest_distance_across_A": 2.54, "contact_potential_eV": 2.56}, "standard_errors": {}, "definitions": {"work_of_separation_J_per_m2": "The energy to part the interface into two relaxed slabs, with the film still strained.", "shortest_distance_across_A": "The shortest distance between an atom of the substrate and one of the film.", "contact_potential_eV": "The film's work function less the substrate's, on the bare faces that join."}, "search": ["the learned potential PET-MAD, with D3's dispersion, relaxed 32 placings, and has a work of separation of 1.61 J/m² for this one", "BaAg₂ ends, before relaxing and in one cell of its face, in BaAg, Ag at 1.1 Å, Ag at 2.3 Å", "NiAl ends, before relaxing and in one cell of its face, in NiAl, NiAl at 2.0 Å"], "other_endings": [], "bonding": "shortest distance across 2.54 Å (Ni–Ag, the film's atom first); contacts within 1.17 times their covalent radii and 0.7 Å of both atoms' shortest: Ni–Ag 9.6 per nm² at 2.54–3.07 Å, Al–Ag 11.4 per nm² at 2.55–3.08 Å, Ni–Ba 3.5 per nm² at 3.01–3.56 Å, Al–Ba 3.5 per nm² at 3.15–3.52 Å", "structure": {"cell_A": [[-7.424, 5.781, 0.0], [-4.95, -11.563, 0.0], [0.0, 0.0, 35.84]], "symbols": "Ba Ag Ag Ag Ag Ba Ba Ag Ag Ag Ag Ba Ba Ag Ag Ag Ag Ba Ba Ag Ag Ag Ag Ba Ba Ag Ag Ag Ag Ba Ba Ag Ag Ag Ag Ba Ba Ag Ag Ag Ag Ba Ba Ag Ag Ag Ag Ba Ni Al Ni Al Ni Al Ni Al Ni Al Ni Al Ni Al Ni Al Ni Al Ni Al Ni Al Ni Al Ni Al Ni Al Ni Al Ni Al Ni Al Ni Al Ni Al Ni Al Ni Al Ni Al Ni Al Ni Al Ni Al Ni Al Ni Al Ni Al Ni Al Ni Al Ni Al Ni Al Ni Al Ni Al Ni Al Ni Al Ni Al Ni Al Ni Al Ni Al Ni Al Ni Al Ni Al Ni Al Ni Al Ni Al Ni Al Ni Al Ni Al Ni Al Ni Al Ni Al Ni Al Ni Al Ni Al Ni Al Ni Al Ni Al Ni Al Ni Al", "substrate_atoms": 48, "positions_from_the_learned_potential_A": [[-7.42, -3.6, 6.88], [-7.42, -0.11, 7.31], [-4.95, -1.22, 7.93], [-4.95, -3.75, 9.24], [-7.42, -4.8, 10.22], [-7.43, -1.36, 10.34], [-4.98, -3.98, 13.0], [-4.95, -0.63, 12.52], [-7.41, -1.57, 13.79], [-7.46, -2.75, 16.35], [-5.0, -3.95, 16.53], [-4.82, -0.59, 15.78], [-2.47, -3.6, 6.88], [-2.47, -0.11, 7.31], [-7.42, 4.56, 7.93], [-7.42, 2.04, 9.24], [-2.47, -4.8, 10.22], [-2.48, -1.36, 10.34], [-7.42, 1.8, 13.02], [-7.43, 5.16, 12.56], [-2.46, -1.69, 13.73], [-2.38, -3.13, 16.24], [-7.34, 1.39, 16.54], [-7.48, 5.2, 15.89], [-4.95, 2.18, 6.88], [-9.9, -5.89, 7.31], [-7.42, -7.0, 7.93], [-7.42, -9.53, 9.24], [-4.95, 0.98, 10.22], [-9.9, -7.14, 10.34], [-2.48, 1.79, 12.94], [-7.43, -6.41, 12.55], [-9.9, -7.37, 13.76], [-5.06, 2.9, 16.26], [-2.54, 1.77, 16.45], [-7.33, -6.5, 15.87], [-4.95, -9.38, 6.88], [-4.95, -5.89, 7.31], [-9.89, -1.22, 7.93], [-9.9, -3.75, 9.24], [-4.95, -10.58, 10.22], [-4.95, -7.14, 10.34], [-9.87, -3.98, 12.98], [-9.9, -0.62, 12.54], [-4.96, -7.48, 13.7], [-4.85, -8.86, 16.22], [-9.73, -4.26, 16.49], [-10.0, -0.69, 15.8], [-4.82, -9.72, 28.83], [-1.6, 0.11, 28.96], [-0.24, -0.18, 26.83], [-6.18, -9.43, 26.88], [-4.82, -9.72, 24.84], [-1.6, 0.11, 24.83], [-0.23, -0.18, 22.79], [-6.19, -9.43, 22.81], [-4.83, -9.73, 20.79], [-1.62, 0.11, 20.78], [-0.26, -0.2, 18.85], [-6.16, -9.43, 18.7], [-4.08, -5.67, 28.83], [-5.81, -7.4, 28.96], [-4.45, -7.7, 26.83], [-5.44, -5.38, 26.88], [-4.08, -5.67, 24.84], [-5.81, -7.41, 24.83], [-4.45, -7.7, 22.8], [-5.45, -5.38, 22.83], [-4.1, -5.67, 20.85], [-5.8, -7.42, 20.77], [-4.45, -7.67, 18.73], [-5.43, -5.4, 18.73], [-3.33, -1.62, 28.83], [-5.07, -3.35, 28.96], [-3.71, -3.65, 26.83], [-4.7, -1.34, 26.88], [-3.33, -1.63, 24.84], [-5.07, -3.36, 24.83], [-3.71, -3.65, 22.81], [-4.7, -1.34, 22.81], [-3.32, -1.64, 20.83], [-5.07, -3.37, 20.77], [-3.68, -3.65, 18.79], [-4.69, -1.36, 18.88], [-7.54, -9.14, 28.83], [-4.32, 0.69, 28.96], [-2.96, 0.4, 26.83], [-3.95, 2.71, 26.88], [-7.54, -9.14, 24.84], [-4.33, 0.69, 24.83], [-2.97, 0.39, 22.8], [-3.96, 2.71, 22.8], [-7.54, -9.14, 20.77], [-4.32, 0.69, 20.75], [-2.96, 0.36, 18.75], [-3.93, 2.71, 18.68], [-6.8, -5.09, 28.83], [-8.53, -6.82, 28.96], [-7.17, -7.12, 26.83], [-8.16, -4.81, 26.88], [-6.8, -5.1, 24.84], [-8.53, -6.83, 24.83], [-7.18, -7.12, 22.79], [-8.17, -4.81, 22.81], [-6.81, -5.09, 20.79], [-8.55, -6.83, 20.74], [-7.16, -7.11, 18.83], [-8.17, -4.79, 18.73], [-6.06, -1.04, 28.83], [-7.79, -2.78, 28.96], [-6.43, -3.07, 26.83], [-7.42, -0.76, 26.88], [-6.06, -1.05, 24.84], [-7.79, -2.78, 24.83], [-6.44, -3.08, 22.8], [-7.42, -0.76, 22.83], [-6.09, -1.05, 20.81], [-7.8, -2.78, 20.74], [-6.41, -3.07, 18.77], [-7.42, -0.75, 18.62], [-5.31, 3.0, 28.83], [-7.05, 1.27, 28.96], [-5.69, 0.98, 26.83], [-6.68, 3.29, 26.88], [-5.31, 3.0, 24.84], [-7.05, 1.26, 24.83], [-5.68, 0.97, 22.79], [-6.67, 3.28, 22.8], [-5.31, 2.98, 20.76], [-7.04, 1.26, 20.74], [-5.67, 0.95, 18.74], [-6.66, 3.27, 18.69], [-9.52, -4.51, 28.83], [-11.25, -6.25, 28.96], [-9.89, -6.54, 26.83], [-10.88, -4.23, 26.88], [-9.52, -4.52, 24.84], [-11.25, -6.25, 24.83], [-9.89, -6.54, 22.79], [-10.88, -4.23, 22.81], [-9.53, -4.51, 20.78], [-11.24, -6.27, 20.75], [-9.9, -6.53, 18.66], [-10.93, -4.22, 18.73], [-8.78, -0.47, 28.83], [-10.51, -2.2, 28.96], [-9.15, -2.49, 26.83], [-2.72, -5.96, 26.88], [-8.78, -0.47, 24.84], [-10.51, -2.2, 24.83], [-9.15, -2.5, 22.79], [-2.71, -5.97, 22.82], [-8.75, -0.48, 20.82], [-10.51, -2.21, 20.75], [-9.16, -2.46, 18.72], [-2.73, -5.95, 18.91], [-8.04, 3.58, 28.83], [-2.34, -3.93, 28.96], [-8.41, 1.55, 26.83], [-1.97, -1.91, 26.88], [-8.04, 3.58, 24.84], [-2.35, -3.94, 24.83], [-8.4, 1.55, 22.8], [-1.96, -1.92, 22.82], [-8.03, 3.56, 20.77], [-2.35, -3.94, 20.8], [-8.47, 1.56, 18.82], [-1.98, -1.91, 18.69]], "relaxed_positions_A": [[-7.42, -3.6, 6.88], [-7.42, -0.11, 7.31], [-4.95, -1.22, 7.93], [-4.95, -3.75, 9.24], [-7.42, -4.8, 10.22], [-7.43, -1.36, 10.34], [-4.97, -3.98, 12.97], [-4.95, -0.61, 12.53], [-7.41, -1.57, 13.79], [-7.48, -2.73, 16.38], [-5.0, -3.93, 16.52], [-4.81, -0.57, 15.8], [-2.47, -3.6, 6.88], [-2.47, -0.11, 7.31], [-7.42, 4.56, 7.93], [-7.42, 2.04, 9.24], [-2.47, -4.8, 10.22], [-2.48, -1.36, 10.34], [-7.41, 1.81, 13.01], [-7.43, 5.18, 12.56], [-2.46, -1.7, 13.73], [-2.38, -3.13, 16.26], [-7.33, 1.4, 16.55], [-7.49, 5.22, 15.89], [-4.95, 2.18, 6.88], [-9.9, -5.89, 7.31], [-7.42, -7.0, 7.93], [-7.42, -9.53, 9.24], [-4.95, 0.98, 10.22], [-9.9, -7.14, 10.34], [-2.49, 1.8, 12.93], [-7.43, -6.38, 12.54], [-9.9, -7.37, 13.76], [-5.07, 2.92, 16.29], [-2.55, 1.77, 16.46], [-7.34, -6.47, 15.87], [-4.95, -9.38, 6.88], [-4.95, -5.89, 7.31], [-9.89, -1.22, 7.93], [-9.9, -3.75, 9.24], [-4.95, -10.58, 10.22], [-4.95, -7.14, 10.34], [-9.89, -3.98, 12.97], [-9.9, -0.6, 12.54], [-4.97, -7.48, 13.69], [-4.87, -8.83, 16.25], [-9.75, -4.22, 16.49], [-10.01, -0.67, 15.81], [-4.82, -9.72, 28.86], [-1.61, 0.11, 29.0], [-0.25, -0.18, 26.87], [-6.18, -9.43, 26.92], [-4.82, -9.72, 24.88], [-1.61, 0.1, 24.87], [-0.24, -0.19, 22.8], [-6.19, -9.43, 22.83], [-4.83, -9.73, 20.8], [-1.62, 0.11, 20.79], [-0.26, -0.2, 18.87], [-6.17, -9.43, 18.71], [-4.08, -5.67, 28.86], [-5.81, -7.41, 29.0], [-4.45, -7.7, 26.87], [-5.44, -5.39, 26.92], [-4.08, -5.68, 24.88], [-5.81, -7.41, 24.87], [-4.45, -7.71, 22.82], [-5.45, -5.39, 22.85], [-4.11, -5.67, 20.85], [-5.8, -7.42, 20.78], [-4.45, -7.68, 18.74], [-5.42, -5.41, 18.73], [-3.34, -1.63, 28.86], [-5.07, -3.36, 29.0], [-3.71, -3.65, 26.87], [-4.7, -1.34, 26.92], [-3.34, -1.63, 24.88], [-5.07, -3.36, 24.87], [-3.71, -3.65, 22.83], [-4.7, -1.34, 22.83], [-3.31, -1.64, 20.83], [-5.07, -3.37, 20.78], [-3.68, -3.65, 18.78], [-4.7, -1.36, 18.89], [-7.55, -9.14, 28.86], [-4.33, 0.69, 29.0], [-2.97, 0.39, 26.87], [-3.96, 2.71, 26.92], [-7.55, -9.15, 24.88], [-4.33, 0.68, 24.87], [-2.97, 0.4, 22.82], [-3.96, 2.71, 22.82], [-7.54, -9.14, 20.77], [-4.33, 0.69, 20.77], [-2.96, 0.38, 18.77], [-3.94, 2.72, 18.7], [-6.8, -5.09, 28.86], [-8.54, -6.83, 29.0], [-7.18, -7.12, 26.87], [-8.16, -4.81, 26.92], [-6.8, -5.1, 24.88], [-8.54, -6.83, 24.87], [-7.18, -7.12, 22.8], [-8.17, -4.81, 22.82], [-6.8, -5.1, 20.79], [-8.56, -6.83, 20.76], [-7.16, -7.11, 18.85], [-8.17, -4.8, 18.75], [-6.06, -1.05, 28.86], [-7.79, -2.78, 29.0], [-6.43, -3.07, 26.87], [-7.42, -0.76, 26.92], [-6.06, -1.05, 24.88], [-7.79, -2.79, 24.87], [-6.44, -3.07, 22.82], [-7.42, -0.76, 22.85], [-6.1, -1.04, 20.82], [-7.79, -2.79, 20.75], [-6.41, -3.07, 18.77], [-7.42, -0.75, 18.61], [-5.32, 3.0, 28.86], [-7.05, 1.27, 29.0], [-5.69, 0.97, 26.87], [-6.68, 3.29, 26.92], [-5.32, 2.99, 24.88], [-7.05, 1.26, 24.87], [-5.69, 0.97, 22.81], [-6.68, 3.28, 22.81], [-5.32, 2.99, 20.77], [-7.05, 1.27, 20.75], [-5.68, 0.96, 18.77], [-6.67, 3.28, 18.71], [-9.52, -4.52, 28.86], [-11.26, -6.25, 29.0], [-9.9, -6.54, 26.87], [-10.89, -4.23, 26.92], [-9.53, -4.52, 24.88], [-11.26, -6.25, 24.87], [-9.9, -6.55, 22.81], [-10.89, -4.23, 22.83], [-9.53, -4.51, 20.79], [-11.23, -6.27, 20.77], [-9.9, -6.53, 18.68], [-10.93, -4.23, 18.75], [-8.78, -0.47, 28.86], [-10.52, -2.2, 29.0], [-9.16, -2.5, 26.87], [-2.72, -5.96, 26.92], [-8.78, -0.47, 24.88], [-10.52, -2.21, 24.87], [-9.15, -2.5, 22.81], [-2.72, -5.97, 22.84], [-8.74, -0.49, 20.83], [-10.52, -2.21, 20.76], [-9.15, -2.48, 18.75], [-2.72, -5.96, 18.92], [-8.04, 3.58, 28.86], [-2.35, -3.94, 29.0], [-8.41, 1.55, 26.87], [-1.98, -1.92, 26.92], [-8.04, 3.57, 24.88], [-2.35, -3.94, 24.87], [-8.4, 1.55, 22.82], [-1.97, -1.92, 22.84], [-8.05, 3.57, 20.77], [-2.35, -3.94, 20.81], [-8.48, 1.57, 18.81], [-2.0, -1.89, 18.68]], "largest_force_eV_per_A": 0.024}, "notes_on_the_results": {"warnings": ["The joined cell has rearranged, moving an atom of Ag in BaAg₂ by 1.9 Å, and another search could end elsewhere."]}, "run_times": ["structure search with the learned potential PET-MAD and D3 (168 atoms): 222 s on 16 vCPUs (AMD EPYC).", "r²SCAN+rVV10 relaxation of a slab in our DFT code, 2 runs (120 to 168 atoms): 68 to 261 s each on 16 vCPUs (AMD EPYC).", "r²SCAN+rVV10 single point of a slab in our DFT code, 2 runs (120 to 168 atoms): 87 to 1,071 s each on 16 vCPUs (AMD EPYC, Intel Xeon).", "r²SCAN+rVV10 relaxation of a slab in our DFT code (48 atoms): 83 s on 16 vCPUs (Intel Xeon).", "r²SCAN+rVV10 single point of a slab in our DFT code (48 atoms): 178 s on 16 vCPUs (AMD EPYC)."]}